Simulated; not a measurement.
{"series": "Knocking H, kicked with any ligands of its own, off monoclinic HfO₂, along the normal", "what_changes": "the face and its ending, and with them the slab", "about": "These values are gathered from the members' own records, and the series may have further members that aren't given here. A pair of members is compared in the methods that have both. The methods disagree on it if two put it in opposite orders, each by more than any stated margin, and it's otherwise too close to tell if one is within that margin. Signs are counted likewise. A percentage is null where the mean size is within the margin. Agreement between methods doesn't show that they're right.", "quantities": [{"quantity": "the least kick that takes it off, in eV", "methods_and_checks": ["Molecular dynamics in r²SCAN in VASP, on few k-points, with each threshold found to within 3%. Where surfaces are compared, each has one site, chosen for its few bonds to the host, and beside a foreign atom if any is. It needn't be the easiest site. A group's atoms all get the same velocity, and the threshold for a recoil of just one of them could be quite different. A sample was searched again in other functionals. Three thresholds in r²SCAN were checked against electron-beam damage. A threshold's largest part is the energy to free an atom, which was checked by 24 elements' cohesive energies, without zero-point or spin–orbit terms. In r²SCAN those are a mean of 0.36 eV (6%) off, and the differences between elements 0.51 eV (25%), of which 94% have the right sign. The three thresholds meet the marks that were set beforehand, and those differences miss theirs, of 20%. Neither check has a surface of this sort, so it's unchecked."], "members": [{"member": "aminated monoclinic HfO₂(001), with 3.8 bridging NH₂ and 3.8 bridging OH per nm²: H from atom 124, with 1 bond to N", "r²SCAN": 5.41}, {"member": "hydroxylated monoclinic HfO₂(-111), with 2.3 terminal OH and 2.3 bridging OH per nm²: H from atom 123, with 1 bond to O", "r²SCAN": 5.74}, {"member": "hydroxylated monoclinic HfO₂(-111), with 2.3 terminal OH, 2.3 bridging OH and 2.3 H₂O per nm²: H from atom 141, with 1 bond to O", "r²SCAN": 5.81}, {"member": "hydroxylated monoclinic HfO₂(001), with 7.6 bridging OH per nm²: H from atom 116, with 1 bond to O", "note": "After a weaker kick it comes back while moving fast sideways, and might then bounce off.", "r²SCAN": 6.32}]}, {"quantity": "the frozen removal energy, in eV", "methods_and_checks": ["In VASP, on few k-points. The energy to take the kicked atoms far away with every atom frozen, theirs and the slab's, as single points on the r²SCAN structure. The slab and the free atoms are each neutral, and each the lowest that a few starting spins led to. The other methods start from r²SCAN's electronic states, and only rVV10 has long-range dispersion. Nothing relaxes, so it's more than a desorption energy. It can't be measured."], "members": [{"member": "aminated monoclinic HfO₂(001), with 3.8 bridging NH₂ and 3.8 bridging OH per nm²: H from atom 124, with 1 bond to N", "r²SCAN": 5.09, "r²SCAN+rVV10": 5.11, "PBEsol": 5.36, "RPBE": 4.96, "HSE06": 5.16}, {"member": "hydroxylated monoclinic HfO₂(-111), with 2.3 terminal OH and 2.3 bridging OH per nm²: H from atom 123, with 1 bond to O", "r²SCAN": 5.04, "r²SCAN+rVV10": 5.07, "PBEsol": 5.31, "RPBE": 4.86, "HSE06": 5.08}, {"member": "hydroxylated monoclinic HfO₂(-111), with 2.3 terminal OH, 2.3 bridging OH and 2.3 H₂O per nm²: H from atom 141, with 1 bond to O", "r²SCAN": 5.09, "r²SCAN+rVV10": 5.12, "PBEsol": 5.32, "RPBE": 4.88, "HSE06": 5.14}, {"member": "hydroxylated monoclinic HfO₂(001), with 7.6 bridging OH per nm²: H from atom 116, with 1 bond to O", "r²SCAN": 5.12, "r²SCAN+rVV10": 5.15, "PBEsol": 5.31, "RPBE": 4.85, "HSE06": 5.18}], "agreement": {"margin": 0.1, "all methods": {"on_each_member's_sign": {"agree": 4, "disagree": 0}, "on_each_pair's_order": {"agree": 0, "disagree": 0, "too_close_to_tell": 6}}, "r²SCAN+rVV10 against r²SCAN": {"on_each_member's_sign": {"agree": 4, "disagree": 0}, "on_each_pair's_order": {"agree": 0, "disagree": 0, "too_close_to_tell": 6}, "mean_difference": 0.0275, "mean_absolute_difference_as_percent_of_the_mean_size": 0.5, "mean_absolute_difference_in_changes_between_members_as_percent_of_their_mean_size": null}, "PBEsol against r²SCAN": {"on_each_member's_sign": {"agree": 4, "disagree": 0}, "on_each_pair's_order": {"agree": 0, "disagree": 0, "too_close_to_tell": 6}, "mean_difference": 0.24, "mean_absolute_difference_as_percent_of_the_mean_size": 4.7, "mean_absolute_difference_in_changes_between_members_as_percent_of_their_mean_size": null}, "RPBE against r²SCAN": {"on_each_member's_sign": {"agree": 4, "disagree": 0}, "on_each_pair's_order": {"agree": 0, "disagree": 0, "too_close_to_tell": 6}, "mean_difference": -0.198, "mean_absolute_difference_as_percent_of_the_mean_size": 3.9, "mean_absolute_difference_in_changes_between_members_as_percent_of_their_mean_size": null}, "HSE06 against r²SCAN": {"on_each_member's_sign": {"agree": 4, "disagree": 0}, "on_each_pair's_order": {"agree": 0, "disagree": 0, "too_close_to_tell": 6}, "mean_difference": 0.055, "mean_absolute_difference_as_percent_of_the_mean_size": 1.1, "mean_absolute_difference_in_changes_between_members_as_percent_of_their_mean_size": null}}}]}